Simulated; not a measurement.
{"formula": "SnTe", "space_group": "Fm-3m", "property": "the elastic constants, and the bulk, shear and Young's moduli", "method": {"name": "small strains, starting from the crystal as relaxed in AM05", "program": "VASP 6.6.1", "run_in": "AM05", "as_run": ["VASP strained the relaxed crystal, in AM05."], "in_general": "The cell is strained slightly along each independent direction, its atoms are relaxed, and the elastic constants are read from the stresses, in the ground state's own method and magnetic order. The moduli are Hill's means for a dense polycrystal at 0 K. They say how a perfect crystal gives at first, and nothing of when it yields or breaks. Our DFT code, VASP or ABINIT gives the forces and stresses, and our own scripts fit the constants to them. Outside our DFT code they also relax the atoms, and they correct VASP's stress for its cutoff."}, "notes": ["VASP strained the relaxed crystal, in AM05."], "caution": "Some of these results are doubtful; see the notes after them.", "values": {"bulk_modulus_in_GPa": 45, "shear_modulus_in_GPa": 30, "Young's_modulus_in_GPa": 75}, "structure": {"cell": {"a": 6.298}, "sites": [["Sn", "4a", 0, 0, 0], ["Te", "4b", 0.5, 0.5, 0.5]], "relaxed_in": "AM05", "starting_structure": "a measured one from the Crystallography Open Database"}, "notes_on_the_results": {"notes": ["Elastic constants in GPa (atoms relaxed under strains of about 1%): C₁₁ = 132, C₁₂ = 1.3, C₄₄ = 17.2.", "A polycrystal, by Hill's mean: bulk modulus 45.0 GPa, shear modulus 30.5 GPa, Young's modulus 74.6 GPa, Poisson's ratio 0.22. The crystal is so anisotropic that the mean is only a rough guide, since Reuss's and Voigt's bounds put the shear modulus between 24.4 and 36.6 GPa."]}, "run_times": {"this_calculation": ["The learned potential PET-OMat, finite-difference Hessian to precondition DFT's relaxation, 2 runs (2 atoms): 1 s each on 4 vCPUs (AMD EPYC).", "VASP, AM05 relaxation in a fixed cell for the elastic constants, 2 runs (2 atoms, 9×9×9 k-mesh, 1 step): 24 to 26 s each on 16 vCPUs (AMD EPYC).", "Together these used 13 vCPU-minutes."]}}